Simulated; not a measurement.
{"formula": "KNa2LiBr4", "space_group": "Cmcm", "property": "band gap", "method": {"name": "HSE06, without phonons or spin–orbit coupling, but for the values that name the coupling", "program": "dft"}, "notes": ["The change that spin–orbit coupling makes to the gap is from HSE06 made self-consistent with it."], "structure": {"cell": {"a": 4.229, "b": 14.231, "c": 14.532}, "sites": [["K", "4c", 0, 0.1165, 0.25], ["Na", "8f", 0, 0.3707, 0.0504], ["Li", "4c", 0, 0.8447, 0.25], ["Br", "4a", 0, 0, 0], ["Br", "4c", 0, 0.44, 0.25], ["Br", "8f", 0, 0.263, 0.618]], "relaxed_in": "r²SCAN+rVV10", "starting_structure": "a calculated one from the Alexandria database"}, "values": {"band_gap_eV": 5.51, "gap_type": "direct", "valence_top_at": "Γ", "conduction_bottom_at": "Γ", "least_direct_gap_eV": 5.51, "band_gap_with_spin_orbit_eV": 5.37, "least_direct_gap_with_spin_orbit_eV": 5.37}, "ground_state": {"method": "r²SCAN+rVV10", "program": "dft", "energy_above_hull_meV_per_atom": 17, "band_gap_eV": 4.97, "magnetic_order": "none"}, "notes_on_the_results": {"on_the_method": {"known_error": "In our tests on ten ionic halides to which it gave 4 to 6 eV, HSE06 was 1.1 to 2.6 eV narrower than the measured band gap."}}, "run_times": {"this_property": ["HSE06 single point with band energies (16 atoms, 12 k-points, bands at 3 k-points): 9 s on 16 vCPUs (AMD EPYC).", "r²SCAN+SOC single point with band energies (16 atoms, 12 k-points, with a search for the band edges over many further k-points): 8 s on 16 vCPUs (AMD EPYC).", "HSE06+SOC single point (16 atoms, 12 k-points): 29 s on 16 vCPUs (AMD EPYC).", "r²SCAN single point, 2 runs (16 atoms): 10 s (96 k-points) and 11 s (24 k-points) on 4 vCPUs.", "r²SCAN single point with band energies (16 atoms, 24 k-points, bands at 60 k-points): 6 s on 16 vCPUs (AMD EPYC).", "r²SCAN single point with band energies (16 atoms, 24 k-points, bands at 5 k-points): 12 s on 4 vCPUs (Intel Xeon).", "Together these used 16 vCPU-minutes."]}}